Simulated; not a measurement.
{"formula": "AgBi3O2(PO4)2", "space_group": "P1", "property": "Seebeck coefficient against doping and temperature", "of": {"carriers": "holes"}, "method": {"name": "Boltzmann equation at a constant relaxation time, on HSE06's bands with spin–orbit coupling, as our own script fitted them to its levels and r²SCAN's", "program": "The DFT code and BoltzTraP2 26.3.1", "known_error": "In our only tests with gaps over 1 eV in r²SCAN, on three oxides and TiCoSb, whose gaps reach 2.2 eV, it fell short of all 14 measured coefficients, typically by a third."}, "notes": ["BoltzTraP2 interpolated the bands from 470 k-points that symmetry leaves distinct, and misses further points near the edges by about 1 meV.", "Each mass is that of one parabolic band with as many holes and the same conductivity or Seebeck coefficient.", "While one sign of carrier conducts, the coefficient depends on how the relaxation time changes with energy, and not on its length. The second set of values has scattering in proportion to the density of states, which in doped crystals missed measurements by more, nearly always falling short, and sometimes had the wrong sign.", "The highest power factor is sought among the dopings of 10¹⁷ to 10²¹ per cm³ that give the coefficient the carriers' own sign, and leave the Fermi level within 0.5 eV of the gap.", "Doping only moves the Fermi level in the static crystal's bands, which is crude at 10²¹ per cm³. Phonon drag and polarons are left out, and whether the crystal can be so doped or so heated isn't calculated.", "The remaining notes are on the crystal's structure and ground state.", "r²SCAN puts Cu's and Ag's filled d levels too high, so such a compound's gap is typically 0.8 to 1.5 eV too narrow, and can close.", "With spin–orbit coupling a gap in r²SCAN is usually too narrow, so it needn't be nearer the real one than the gap without."], "caution": "Some of these results are doubtful; see the notes after them.", "values": {"net_doping_per_cm3": [1e+18, 1e+19, 1e+20, 1e+21], "seebeck_coefficient_microvolt_per_K": {"300 K": [659, 461, 268, 98], "600 K": [734, 535, 337, 143], "900 K": [759, 560, 362, 160]}, "seebeck_coefficient_with_scattering_by_density_of_states_microvolt_per_K": {"300 K": [589, 392, 205, 73], "600 K": [696, 498, 302, 128], "900 K": [739, 541, 344, 152]}, "seebeck_coefficient_by_axis_microvolt_per_K": {"best conducting": {"300 K": [666, 468, 276, 106], "600 K": [742, 544, 346, 151], "900 K": [766, 567, 369, 166]}, "second": {"300 K": [646, 448, 254, 68], "600 K": [699, 500, 302, 97], "900 K": [721, 522, 323, 117]}, "third": {"300 K": [592, 394, 199, 29], "600 K": [663, 465, 268, 79], "900 K": [708, 509, 312, 122]}}, "conductivity_over_relaxation_time_1e18_per_ohm_m_s": {"300 K": [0.012, 0.12, 1.2, 10], "600 K": [0.0099, 0.099, 0.98, 8.9], "900 K": [0.0084, 0.084, 0.84, 7.6]}, "conductivity_over_relaxation_time_by_axis_1e18_per_ohm_m_s": {"best conducting": {"300 K": [0.027, 0.27, 2.7, 25], "600 K": [0.024, 0.24, 2.4, 23], "900 K": [0.022, 0.22, 2.1, 20]}, "second": {"300 K": [0.0066, 0.065, 0.64, 5.0], "600 K": [0.0046, 0.046, 0.45, 3.4], "900 K": [0.0033, 0.033, 0.32, 2.5]}, "third": {"300 K": [0.0017, 0.017, 0.15, 0.62], "600 K": [0.00081, 0.008, 0.076, 0.46], "900 K": [0.00051, 0.0051, 0.049, 0.35]}}, "fermi_level_below_the_valence_band_top_eV": {"300 K": [-0.13, -0.07, -0.01, 0.09], "600 K": [-0.32, -0.2, -0.08, 0.06], "900 K": [-0.53, -0.35, -0.17, 0.03]}, "conductivity_mass_in_electron_masses": {"300 K": [2.4, 2.4, 2.4, 2.7], "600 K": [2.8, 2.8, 2.9, 3.2], "900 K": [3.3, 3.3, 3.4, 3.7]}, "seebeck_mass_in_electron_masses": {"300 K": [3.6, 3.6, 3.7, 3.5], "600 K": [3.2, 3.2, 3.2, 2.8], "900 K": [2.6, 2.6, 2.6, 2.2]}, "highest_power_factor_over_relaxation_time_1e10_W_per_m_K2_s": {"300 K": 12, "600 K": 19, "900 K": 20}, "doping_at_that_power_factor_per_cm3": {"300 K": 5e+20, "600 K": 6e+20, "900 K": 7e+20}, "seebeck_coefficient_at_that_power_factor_microvolt_per_K": {"300 K": 151, "600 K": 182, "900 K": 191}, "gap_of_these_bands_eV": 3.23}, "structure": {"cell": {"a": 5.673, "b": 6.636, "c": 6.885, "alpha": 105.64, "beta": 109.56, "gamma": 99.34}, "sites": [["Ag", "1a", 0, 0, 0], ["Bi", "1a", 0.18, 0.5857, 0.072], ["Bi", "1a", 0.4304, 0.1922, 0.7336], ["Bi", "1a", 0.7499, 0.4104, 0.327], ["P", "1a", 0.3911, 0.6506, 0.6555], ["P", "1a", 0.8098, 0.9665, 0.4295], ["O", "1a", 0.2112, 0.6411, 0.4251], ["O", "1a", 0.2132, 0.5123, 0.7303], ["O", "1a", 0.3527, 0.3189, 0.064], ["O", "1a", 0.5036, 0.8876, 0.8157], ["O", "1a", 0.5965, 0.0818, 0.4408], ["O", "1a", 0.6054, 0.5406, 0.6436], ["O", "1a", 0.6696, 0.7254, 0.2754], ["O", "1a", 0.8249, 0.3502, 0.0138], ["O", "1a", 0.9751, 0.0839, 0.3334], ["O", "1a", 0.9912, 0.9746, 0.6555]], "relaxed_in": "r²SCAN", "starting_structure": "a guess, made by putting other elements into another crystal's structure, and relaxing or resizing it with learned potentials"}, "ground_state": {"method": "r²SCAN", "program": "dft", "energy_above_hull_meV_per_atom": 5, "magnetic_order": "none"}, "notes_on_the_results": {"notes": ["The bands are r²SCAN's, corrected by a fit to HSE06's own levels at 40 k-points. Near the edges the fit misses a point that is left out of it by about 4 meV, on average.", "The bands have a gap of 3.23 eV, against a gap of 2.20 eV in r²SCAN with spin–orbit coupling.", "Within 0.3 eV of their top, the valence bands have maxima at the zone-boundary point k = (0.5, 0, −0.5) (one valley). Here k is in the reciprocal axes of the conventional cell. Valleys with a barrier of under 15 meV between them count as one.", "The values without an axis are for grains of all orientations side by side. In so low a symmetry the axes are the conductivity's principal ones, which are found anew at each doping and temperature. It can conduct under 5% as well along the third as it does at best, so the coefficient there is of little use."]}, "run_times": {"this_property": ["r²SCAN+SOC single point with band energies, 8 runs (16 atoms, 48 k-points): from 25 s (bands at 10 k-points) to 79 s (bands at 103 k-points) on 16 vCPUs (AMD EPYC), summing to 7.0 min.", "Gaussian-process model of a hybrid's correction to the bands, 3 runs: 3 to 5 s each on 4 vCPUs (AMD EPYC), summing to 11 s.", "HSE06+SOC single point with band energies, 2 runs (16 atoms, 18 k-points, light settings): 2.9 min (bands at 12 k-points) and 3.2 min (bands at 18 k-points) on 16 vCPUs (AMD EPYC).", "BoltzTraP2, band interpolation and Boltzmann transport (16 atoms, 16 bands, 470 irreducible k-points): 13 s on 4 vCPUs (AMD EPYC).", "BoltzTraP2, band interpolation and search for valleys (16 atoms, 16 bands, 470 irreducible k-points): 7 s on 4 vCPUs (AMD EPYC).", "Together these used 3.5 vCPU-hours."]}}